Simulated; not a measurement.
{"material": "amorphous La₀.₉Si₀.₁O₁.₅₅ on Si", "family": "amorphous insulators on silicon, germanium and other cubic channels", "design": {"channel": "Si", "host": "La", "guest": "Si", "share": 0.1, "nitrogen": 0}, "what": "one periodic stack of amorphous La₀.₉Si₀.₁O₁.₅₅ and Si(001), with two interfaces", "formula": "La36O78Si92", "method": "A stack is periodic, with two abrupt interfaces on Si(001), and has no native oxide, interlayer, hydrogen or fixed charge. The insulator has just enough extra anions to take the electrons of the faces' cut bonds. The insulator was melted and quenched between the faces by the learned potential PET-MAD, with every mass set to 25 u, under restraints that keep the channel whole, its back bonds free of anions, the anions apart and the film unpolarised. Then r²SCAN relaxed it for up to about eight steps at one k-point, with the channel's inner planes held, and lined up the two sides by the potentials at their atoms. The insulator's edges are medians over 6 cells of the glass alone, which PET-MAD quenched and r²SCAN relaxed. They are from PBE0 with 1/ε∞ of exact exchange, in one snapshot of PET-MAD's zero-point and 300 K vibrations. The channel's edges are HSE06's at r²SCAN's lattice, with the valence edge raised as spin–orbit coupling raises r²SCAN's. The code is our DFT code, but for the channel's lattice and spin–orbit shift and the glass's ε∞, which are VASP's.", "check_against_measurements": {"summary": "This method failed its check, against internal photoemission from one group on 12 channels and photoemission from seven groups on silicon. Between channels, a change in the insulator's conduction edge over the channel's valence edge was 0.68 eV off (root mean square), where 0.5 was allowed and predicting no change gives 0.70. A change of insulator was 0.69 eV off for electrons, against 0.64, and 0.87 for holes, against 0.92. Without silica, both were about twice as far off as predicting no change. Against internal photoemission, the conduction edges of insulators other than silica lay 0.5 eV too low on silicon, on average, and 0.5 eV too high on germanium. Barriers for holes were 0.7 eV too high on average, and Al₂O₃'s and HfO₂'s on silicon 0.9 to 2.3 eV too high. Nine of the alloy channels weren't compared, SiGe among them. The channel's gap, which the barrier for electrons subtracts, is unchecked, as are the density, the permittivity and the bonds.", "properties": {}}, "caveats": ["The potential feels no long-range field, and it sets where the ions near the interface end up, and so the interface's dipole. Melting eight pairs again in r²SCAN moved their mean barriers by up to 0.7 eV, and the standard errors leave that out.", "A stack has a gap if r²SCAN gives it over 0.3 eV at its one k-point. The others are averaged in, and the mean is unsound if they are the majority.", "By our own rule, a cell is partly crystallised if its cations' strongest Bragg peak is over half a perfect crystal's. Glassy ones have 0.15 to 0.4 of it, and some lie between.", "The hybrid's gaps of these glasses can miss those of real films by about 2 eV either way. Silica's is 9.9 eV against a measured 8.9 (Afanas'ev and Stesmans, 2000)."], "against_photoemission": "This very pair wasn't compared. In the check's AlLaO₃ on Si, the insulator's conduction edge over the channel's valence edge is within 0.1 eV of one group's measured value, and the barrier for holes is 0.36 eV above what follows from that group's gap of the insulator. In the check's LaLuO₃ on Si, the insulator's conduction edge over the channel's valence edge is 0.12 eV below one group's measured value, and the barrier for holes is 0.21 eV above what follows from that group's gap of the insulator. In the check's LaScO₃ on Si, the insulator's conduction edge over the channel's valence edge is 0.18 eV below one group's measured value, and the barrier for holes is within 0.1 eV of what follows from that group's gap of the insulator. This design may miss by another amount.", "this_stack": {"electron_barrier_ev": 2.174, "hole_barrier_ev": 2.151, "r2scan_gap_at_one_k_point_ev": 1.231}, "mean_of_all_stacks": {"electron_barrier_ev": 1.986, "hole_barrier_ev": 2.338, "percent_with_a_gap": 100.0}, "partly_crystallised": false, "strongest_bragg_peak_of_the_cations": 0.242, "mean_atom_of_the_channel_faces": {"bonds_to_insulator_anions": 2.0, "bonds_to_insulator_cations": 0.0, "bonds_along_the_face": 0.0, "share_with_under_four_bonds": 0.0}, "largest_force_left_ev_angstrom": 0.322, "quench_ps": 13.8, "structure_from_learned_potential": {"lattice_angstrom": [[10.88, 0.0, 0.0], [0.0, 10.88, 0.0], [0.0, 0.0, 32.301]], "sites_fractional": [["Si", 0.0239, 0.0196, 0.4196], ["Si", 0.2238, 0.2446, 0.4161], ["Si", 0.01, 0.5243, 0.4201], ["Si", 0.2255, 0.7295, 0.4242], ["Si", 0.5199, 0.0182, 0.4212], ["Si", 0.7314, 0.2333, 0.421], ["Si", 0.5298, 0.5155, 0.4275], ["Si", 0.7309, 0.7354, 0.4197], ["Si", 0.1165, 0.3836, 0.3764], ["Si", 0.3747, 0.1287, 0.3808], ["Si", 0.1285, 0.8728, 0.3795], ["Si", 0.377, 0.6204, 0.3851], ["Si", 0.6268, 0.3788, 0.3805], ["Si", 0.8731, 0.1226, 0.3797], ["Si", 0.6201, 0.8741, 0.3784], ["Si", 0.8698, 0.6273, 0.3776], ["Si", 0.9952, 0.2502, 0.3365], ["Si", 0.2529, 0.0005, 0.3376], ["Si", 0.9991, 0.7521, 0.3369], ["Si", 0.2536, 0.5029, 0.3378], ["Si", 0.5002, 0.2527, 0.3379], ["Si", 0.7493, 0.9976, 0.337], ["Si", 0.4938, 0.7471, 0.3382], ["Si", 0.7503, 0.4982, 0.3364], ["Si", 0.125, 0.125, 0.2947], ["Si", 0.375, 0.375, 0.2947], ["Si", 0.125, 0.625, 0.2947], ["Si", 0.375, 0.875, 0.2947], ["Si", 0.625, 0.125, 0.2947], ["Si", 0.875, 0.375, 0.2947], ["Si", 0.625, 0.625, 0.2947], ["Si", 0.875, 0.875, 0.2947], ["Si", 0.0, 0.0, 0.2526], ["Si", 0.25, 0.25, 0.2526], ["Si", 0.0, 0.5, 0.2526], ["Si", 0.25, 0.75, 0.2526], ["Si", 0.5, 0.0, 0.2526], ["Si", 0.75, 0.25, 0.2526], ["Si", 0.5, 0.5, 0.2526], ["Si", 0.75, 0.75, 0.2526], ["Si", 0.125, 0.375, 0.2105], ["Si", 0.375, 0.125, 0.2105], ["Si", 0.125, 0.875, 0.2105], ["Si", 0.375, 0.625, 0.2105], ["Si", 0.625, 0.375, 0.2105], ["Si", 0.875, 0.125, 0.2105], ["Si", 0.625, 0.875, 0.2105], ["Si", 0.875, 0.625, 0.2105], ["Si", 0.0, 0.25, 0.1684], ["Si", 0.25, 0.0, 0.1684], ["Si", 0.0, 0.75, 0.1684], ["Si", 0.25, 0.5, 0.1684], ["Si", 0.5, 0.25, 0.1684], ["Si", 0.75, 0.0, 0.1684], ["Si", 0.5, 0.75, 0.1684], ["Si", 0.75, 0.5, 0.1684], ["Si", 0.125, 0.125, 0.1263], ["Si", 0.375, 0.375, 0.1263], ["Si", 0.125, 0.625, 0.1263], ["Si", 0.375, 0.875, 0.1263], ["Si", 0.625, 0.125, 0.1263], ["Si", 0.875, 0.375, 0.1263], ["Si", 0.625, 0.625, 0.1263], ["Si", 0.875, 0.875, 0.1263], ["Si", 0.0037, 0.9982, 0.083], ["Si", 0.2508, 0.2495, 0.0824], ["Si", 0.0005, 0.5006, 0.0842], ["Si", 0.2518, 0.7491, 0.0841], ["Si", 0.5039, 0.9957, 0.084], ["Si", 0.7531, 0.2497, 0.0845], ["Si", 0.5023, 0.4985, 0.0828], ["Si", 0.7539, 0.746, 0.0826], ["Si", 0.1243, 0.3797, 0.0407], ["Si", 0.3821, 0.1222, 0.0412], ["Si", 0.1293, 0.8722, 0.0402], ["Si", 0.3783, 0.6269, 0.0412], ["Si", 0.6388, 0.3811, 0.0411], ["Si", 0.8788, 0.1254, 0.0419], ["Si", 0.629, 0.8701, 0.0406], ["Si", 0.8829, 0.624, 0.0392], ["Si", 0.9802, 0.2688, 0.9991], ["Si", 0.2782, 0.9707, 0.9989], ["Si", 0.0223, 0.7336, 0.996], ["Si", 0.2326, 0.5279, 0.9992], ["Si", 0.5386, 0.2304, 0.0032], ["Si", 0.7407, 0.0124, 0.0007], ["Si", 0.4902, 0.7611, 0.9974], ["Si", 0.78, 0.4849, 0.9946], ["La", 0.476, 0.4586, 0.9051], ["La", 0.7922, 0.4622, 0.5102], ["O", 0.7861, 0.9674, 0.9554], ["La", 0.6847, 0.0647, 0.5081], ["O", 0.8268, 0.6683, 0.5343], ["O", 0.8686, 0.341, 0.8242], ["O", 0.6543, 0.8596, 0.5342], ["O", 0.1005, 0.1173, 0.8517], ["Si", 0.7032, 0.7292, 0.5559], ["Si", 0.6573, 0.6541, 0.7935], ["O", 0.2606, 0.7822, 0.4695], ["O", 0.2481, 0.3108, 0.4598], ["O", 0.7796, 0.1772, 0.7605], ["O", 0.1992, 0.1671, 0.5298], ["O", 0.019, 0.9314, 0.7832], ["O", 0.5587, 0.1182, 0.6634], ["La", 0.0112, 0.0073, 0.9153], ["O", 0.9767, 0.1603, 0.688], ["O", 0.3329, 0.0614, 0.6146], ["O", 0.4419, 0.4356, 0.8341], ["La", 0.1127, 0.634, 0.895], ["O", 0.5396, 0.3273, 0.7427], ["O", 0.7778, 0.0233, 0.6243], ["La", 0.1329, 0.4577, 0.5891], ["La", 0.8902, 0.1226, 0.8197], ["O", 0.6663, 0.7064, 0.8407], ["O", 0.2338, 0.0219, 0.954], ["O", 0.154, 0.8584, 0.8823], ["O", 0.0502, 0.8265, 0.5557], ["O", 0.9493, 0.4802, 0.4638], ["La", 0.6378, 0.3256, 0.8097], ["O", 0.8457, 0.8605, 0.7], ["La", 0.1052, 0.7997, 0.7275], ["O", 0.382, 0.8661, 0.9852], ["Si", 0.806, 0.7361, 0.7241], ["La", 0.4296, 0.1436, 0.7359], ["O", 0.9304, 0.666, 0.7411], ["O", 0.1078, 0.6678, 0.8147], ["O", 0.0935, 0.8666, 0.6629], ["O", 0.108, 0.6343, 0.4353], ["O", 0.7385, 0.771, 0.7703], ["La", 0.2094, 0.9655, 0.8165], ["O", 0.9917, 0.9864, 0.4676], ["O", 0.5922, 0.6285, 0.5484], ["O", 0.863, 0.171, 0.8943], ["O", 0.2388, 0.5549, 0.6358], ["La", 0.1724, 0.0697, 0.6672], ["O", 0.9702, 0.7842, 0.9524], ["La", 0.2671, 0.2456, 0.9567], ["O", 0.4922, 0.2795, 0.9588], ["La", 0.3782, 0.8331, 0.9034], ["O", 0.5215, 0.6696, 0.7739], ["O", 0.3282, 0.4027, 0.5698], ["O", 0.8776, 0.3703, 0.9809], ["O", 0.7432, 0.5437, 0.9506], ["La", 0.4649, 0.7692, 0.5003], ["O", 0.2888, 0.4665, 0.958], ["O", 0.047, 0.2103, 0.9589], ["La", 0.8725, 0.3915, 0.8944], ["La", 0.5836, 0.9241, 0.8189], ["La", 0.8912, 0.189, 0.6021], ["O", 0.8659, 0.1234, 0.5351], ["O", 0.6255, 0.1262, 0.4339], ["La", 0.9247, 0.8632, 0.6202], ["O", 0.3388, 0.2875, 0.8964], ["O", 0.5627, 0.9734, 0.7437], ["O", 0.9444, 0.375, 0.5478], ["O", 0.3447, 0.131, 0.8009], ["O", 0.0506, 0.3368, 0.6399], ["O", 0.0829, 0.44, 0.8633], ["O", 0.6609, 0.1163, 0.8355], ["O", 0.0489, 0.0513, 0.6053], ["O", 0.3937, 0.8294, 0.5604], ["O", 0.7784, 0.2729, 0.4672], ["La", 0.7522, 0.7596, 0.9168], ["O", 0.6367, 0.1208, 0.9891], ["La", 0.385, 0.2903, 0.5136], ["O", 0.0222, 0.3958, 0.7186], ["O", 0.1298, 0.63, 0.981], ["La", 0.9855, 0.7789, 0.4932], ["La", 0.751, 0.0704, 0.7041], ["O", 0.8588, 0.9162, 0.8689], ["La", 0.4467, 0.8049, 0.7186], ["O", 0.4959, 0.4534, 0.4713], ["La", 0.9985, 0.481, 0.7906], ["La", 0.9193, 0.776, 0.8218], ["La", 0.2154, 0.9736, 0.5621], ["La", 0.5547, 0.9472, 0.6109], ["O", 0.5118, 0.4548, 0.6503], ["O", 0.6311, 0.6299, 0.4398], ["O", 0.1191, 0.1374, 0.4279], ["La", 0.4418, 0.6151, 0.6116], ["O", 0.7996, 0.8035, 0.4569], ["O", 0.2104, 0.4352, 0.7771], ["O", 0.5343, 0.7148, 0.9521], ["O", 0.9003, 0.6347, 0.8788], ["O", 0.6581, 0.3499, 0.8846], ["Si", 0.9662, 0.3094, 0.6827], ["La", 0.3317, 0.6103, 0.8083], ["La", 0.2387, 0.4543, 0.705], ["O", 0.3877, 0.8445, 0.8288], ["O", 0.7207, 0.5248, 0.7821], ["La", 0.0237, 0.2145, 0.4972], ["O", 0.3054, 0.2531, 0.6835], ["O", 0.7065, 0.6555, 0.6997], ["La", 0.4425, 0.2524, 0.6263], ["O", 0.5445, 0.1677, 0.5494], ["O", 0.4907, 0.9647, 0.4671], ["O", 0.8217, 0.3291, 0.6695], ["O", 0.3339, 0.6328, 0.8835], ["O", 0.2787, 0.6634, 0.7311], ["La", 0.6612, 0.126, 0.9073], ["O", 0.2786, 0.9545, 0.725], ["La", 0.6628, 0.4476, 0.703], ["O", 0.5701, 0.9254, 0.8923], ["O", 0.4752, 0.7915, 0.6488], ["O", 0.7217, 0.7655, 0.6036], ["La", 0.2458, 0.2951, 0.8351]]}, "structure_after_r2scan": {"lattice_angstrom": [[10.88, 0.0, 0.0], [0.0, 10.88, 0.0], [0.0, 0.0, 32.301]], "sites_fractional": [["Si", 0.0262, 0.0206, 0.4208], ["Si", 0.2266, 0.2427, 0.4168], ["Si", 0.0089, 0.5203, 0.4207], ["Si", 0.2224, 0.7273, 0.424], ["Si", 0.5201, 0.0186, 0.4199], ["Si", 0.7315, 0.2329, 0.4209], ["Si", 0.5346, 0.5173, 0.4266], ["Si", 0.7315, 0.7397, 0.4197], ["Si", 0.1181, 0.3816, 0.3771], ["Si", 0.3746, 0.1282, 0.3802], ["Si", 0.1279, 0.8727, 0.3797], ["Si", 0.3768, 0.6198, 0.3856], ["Si", 0.6285, 0.3789, 0.3798], ["Si", 0.875, 0.1222, 0.3803], ["Si", 0.6205, 0.8747, 0.3775], ["Si", 0.8708, 0.6274, 0.3784], ["Si", 0.9961, 0.2498, 0.3366], ["Si", 0.2523, 0.9998, 0.3373], ["Si", 0.9991, 0.7518, 0.3369], ["Si", 0.2533, 0.5024, 0.3379], ["Si", 0.5004, 0.2526, 0.3376], ["Si", 0.7505, 0.9986, 0.3368], ["Si", 0.4937, 0.7463, 0.3381], ["Si", 0.7516, 0.4996, 0.3362], ["Si", 0.125, 0.125, 0.2947], ["Si", 0.375, 0.375, 0.2947], ["Si", 0.125, 0.625, 0.2947], ["Si", 0.375, 0.875, 0.2947], ["Si", 0.625, 0.125, 0.2947], ["Si", 0.875, 0.375, 0.2947], ["Si", 0.625, 0.625, 0.2947], ["Si", 0.875, 0.875, 0.2947], ["Si", 0.0, 0.0, 0.2526], ["Si", 0.25, 0.25, 0.2526], ["Si", 0.0, 0.5, 0.2526], ["Si", 0.25, 0.75, 0.2526], ["Si", 0.5, 0.0, 0.2526], ["Si", 0.75, 0.25, 0.2526], ["Si", 0.5, 0.5, 0.2526], ["Si", 0.75, 0.75, 0.2526], ["Si", 0.125, 0.375, 0.2105], ["Si", 0.375, 0.125, 0.2105], ["Si", 0.125, 0.875, 0.2105], ["Si", 0.375, 0.625, 0.2105], ["Si", 0.625, 0.375, 0.2105], ["Si", 0.875, 0.125, 0.2105], ["Si", 0.625, 0.875, 0.2105], ["Si", 0.875, 0.625, 0.2105], ["Si", 0.0, 0.25, 0.1684], ["Si", 0.25, 0.0, 0.1684], ["Si", 0.0, 0.75, 0.1684], ["Si", 0.25, 0.5, 0.1684], ["Si", 0.5, 0.25, 0.1684], ["Si", 0.75, 0.0, 0.1684], ["Si", 0.5, 0.75, 0.1684], ["Si", 0.75, 0.5, 0.1684], ["Si", 0.125, 0.125, 0.1263], ["Si", 0.375, 0.375, 0.1263], ["Si", 0.125, 0.625, 0.1263], ["Si", 0.375, 0.875, 0.1263], ["Si", 0.625, 0.125, 0.1263], ["Si", 0.875, 0.375, 0.1263], ["Si", 0.625, 0.625, 0.1263], ["Si", 0.875, 0.875, 0.1263], ["Si", 0.0023, 0.999, 0.0834], ["Si", 0.2499, 0.2495, 0.083], ["Si", 0.9988, 0.501, 0.0847], ["Si", 0.2506, 0.7498, 0.0845], ["Si", 0.5038, 0.9947, 0.0842], ["Si", 0.7516, 0.2502, 0.0847], ["Si", 0.5016, 0.4983, 0.0833], ["Si", 0.7528, 0.7464, 0.0831], ["Si", 0.1205, 0.3773, 0.0418], ["Si", 0.3789, 0.1203, 0.0423], ["Si", 0.1247, 0.871, 0.041], ["Si", 0.3755, 0.6251, 0.0424], ["Si", 0.6344, 0.3795, 0.0413], ["Si", 0.8754, 0.124, 0.0425], ["Si", 0.6269, 0.8676, 0.0407], ["Si", 0.8786, 0.6229, 0.0401], ["Si", 0.975, 0.2679, 0.9998], ["Si", 0.2738, 0.9691, 0.0004], ["Si", 0.0182, 0.7311, 0.997], ["Si", 0.2283, 0.526, 0.0013], ["Si", 0.5336, 0.2279, 0.0039], ["Si", 0.737, 0.0116, 0.0011], ["Si", 0.485, 0.7586, 0.9981], ["Si", 0.7752, 0.4837, 0.9956], ["La", 0.4617, 0.4608, 0.9074], ["La", 0.7765, 0.4702, 0.5095], ["O", 0.7809, 0.967, 0.9558], ["La", 0.6832, 0.061, 0.5079], ["O", 0.8214, 0.6716, 0.5339], ["O", 0.8539, 0.3366, 0.8225], ["O", 0.647, 0.8585, 0.5356], ["O", 0.0795, 0.1186, 0.8492], ["Si", 0.6965, 0.7268, 0.556], ["Si", 0.6404, 0.6531, 0.7945], ["O", 0.2546, 0.7798, 0.4696], ["O", 0.2578, 0.3046, 0.4606], ["O", 0.717, 0.2004, 0.7532], ["O", 0.1695, 0.2223, 0.5429], ["O", 0.995, 0.9314, 0.783], ["O", 0.5493, 0.1022, 0.6661], ["La", 0.9984, 0.0087, 0.914], ["O", 0.9698, 0.1401, 0.7001], ["O", 0.3176, 0.0594, 0.6151], ["O", 0.424, 0.4389, 0.8375], ["La", 0.0951, 0.6397, 0.8952], ["O", 0.4855, 0.3489, 0.7434], ["O", 0.7689, 0.0185, 0.625], ["La", 0.1444, 0.4, 0.5904], ["La", 0.8701, 0.1246, 0.8191], ["O", 0.6533, 0.7088, 0.8413], ["O", 0.2297, 0.0176, 0.9552], ["O", 0.1388, 0.8649, 0.8828], ["O", 0.0444, 0.8362, 0.5547], ["O", 0.9498, 0.4718, 0.4641], ["La", 0.6072, 0.3272, 0.8114], ["O", 0.8341, 0.8392, 0.6985], ["La", 0.0887, 0.791, 0.7278], ["O", 0.3778, 0.8646, 0.9877], ["Si", 0.7934, 0.7168, 0.7237], ["La", 0.4282, 0.1398, 0.7383], ["O", 0.9183, 0.6526, 0.7432], ["O", 0.0925, 0.6707, 0.8162], ["O", 0.0855, 0.855, 0.6631], ["O", 0.1071, 0.6303, 0.4354], ["O", 0.7251, 0.7602, 0.7689], ["La", 0.1922, 0.9663, 0.8142], ["O", 0.9954, 0.9874, 0.4687], ["O", 0.5874, 0.6251, 0.5472], ["O", 0.8496, 0.1724, 0.8933], ["O", 0.2494, 0.5067, 0.6397], ["La", 0.161, 0.062, 0.6701], ["O", 0.9649, 0.7804, 0.9536], ["La", 0.2596, 0.2424, 0.9583], ["O", 0.4863, 0.2753, 0.9596], ["La", 0.3601, 0.8372, 0.9047], ["O", 0.5037, 0.6761, 0.7768], ["O", 0.3568, 0.4099, 0.5697], ["O", 0.8751, 0.3718, 0.9822], ["O", 0.7351, 0.5425, 0.9522], ["La", 0.4544, 0.7763, 0.5017], ["O", 0.2879, 0.4627, 0.9612], ["O", 0.0391, 0.2068, 0.9598], ["La", 0.8579, 0.3922, 0.8929], ["La", 0.5638, 0.9194, 0.8195], ["La", 0.8774, 0.1851, 0.6018], ["O", 0.8644, 0.1197, 0.5337], ["O", 0.6258, 0.1256, 0.4326], ["La", 0.917, 0.8586, 0.6203], ["O", 0.3276, 0.2826, 0.8983], ["O", 0.5496, 0.9605, 0.7454], ["O", 0.9239, 0.3751, 0.5484], ["O", 0.3329, 0.1306, 0.8026], ["O", 0.0454, 0.2975, 0.6441], ["O", 0.0651, 0.4401, 0.8664], ["O", 0.6481, 0.1144, 0.835], ["O", 0.0366, 0.0465, 0.608], ["O", 0.384, 0.8585, 0.5573], ["O", 0.7752, 0.2732, 0.4673], ["La", 0.7388, 0.7597, 0.9166], ["O", 0.6332, 0.1197, 0.9905], ["La", 0.4, 0.3019, 0.5133], ["O", 0.0131, 0.3821, 0.7206], ["O", 0.1261, 0.6275, 0.983], ["La", 0.9845, 0.7808, 0.4937], ["La", 0.7405, 0.0583, 0.7037], ["O", 0.8422, 0.9172, 0.8687], ["La", 0.4282, 0.7978, 0.7183], ["O", 0.5109, 0.4526, 0.4711], ["La", 0.9871, 0.4787, 0.7902], ["La", 0.9005, 0.7758, 0.8208], ["La", 0.1977, 0.9919, 0.5621], ["La", 0.5401, 0.9294, 0.6105], ["O", 0.5265, 0.4285, 0.6501], ["O", 0.6334, 0.6323, 0.439], ["O", 0.1211, 0.138, 0.4292], ["La", 0.4436, 0.5821, 0.6139], ["O", 0.7961, 0.8105, 0.4572], ["O", 0.1952, 0.4328, 0.7816], ["O", 0.5259, 0.7118, 0.9527], ["O", 0.8822, 0.6369, 0.8797], ["O", 0.641, 0.3487, 0.8847], ["Si", 0.9601, 0.2853, 0.6871], ["La", 0.3152, 0.6119, 0.8106], ["La", 0.2467, 0.4359, 0.7102], ["O", 0.3679, 0.8463, 0.831], ["O", 0.6964, 0.5191, 0.7854], ["La", 0.0061, 0.2341, 0.4966], ["O", 0.2999, 0.2345, 0.6852], ["O", 0.6994, 0.627, 0.7008], ["La", 0.4397, 0.238, 0.6282], ["O", 0.5461, 0.1716, 0.5474], ["O", 0.4898, 0.9644, 0.4654], ["O", 0.8175, 0.3014, 0.6708], ["O", 0.3158, 0.636, 0.8866], ["O", 0.2647, 0.6562, 0.7329], ["La", 0.6476, 0.1247, 0.9068], ["O", 0.2618, 0.9462, 0.7293], ["La", 0.659, 0.4177, 0.7084], ["O", 0.5523, 0.9286, 0.8938], ["O", 0.4617, 0.775, 0.6479], ["O", 0.7137, 0.7586, 0.604], ["La", 0.229, 0.2925, 0.8376]]}, "definitions": "The barrier for holes is the channel's valence edge less the insulator's, and that for electrons is the insulator's conduction edge less the channel's. By our own rule, the glass's valence edge passes over one filled level for every 20 anions, which in oxides usually puts it 0.2 to 0.7 eV under the highest, and with nitrogen can put it further. Its conduction edge passes over up to as many empty levels that are spread over fewer than ten atoms.", "run_times": ["r²SCAN and HSE06 on the channel's crystal in our DFT code (8 atoms): 26 s on 16 vCPUs (Intel Xeon).", "melt, quench and vibrations of the glass with PET-MAD, 6 runs (97 atoms): 786 to 857 s each on 4 vCPUs (Intel Xeon).", "r²SCAN relaxation of the glass in our DFT code, 6 runs (97 atoms): 129 to 767 s each on 16 vCPUs (AMD EPYC, Intel Xeon).", "levels of the glass in our DFT code, once with HSE06 and twice with dielectric-dependent PBE0, 6 runs (97 atoms): 252 to 488 s each on 16 vCPUs (AMD EPYC, Intel Xeon).", "melt and quench of the insulator on the channel with PET-MAD, 10 runs (206 atoms): 1,014 to 1,780 s each on 16 vCPUs (AMD EPYC).", "r²SCAN relaxation of the stack in our DFT code, 10 runs (206 atoms): 138 to 245 s each on 16 vCPUs (AMD EPYC, Intel Xeon)."]}